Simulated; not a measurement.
{"formula": "Rb3AlF7", "space_group": "P4/mbm", "property": "electric field gradients and quadrupole couplings", "method": {"name": "r²SCAN", "program": "dft", "known_error": "In our tests on 74 crystals, none a known magnet or with a U, 83 quadrupole couplings lay typically 10% from the measured ones, but small ones can be far off, and in four salts with nearly degenerate d orbitals Fe's Mössbauer splittings were mostly 1.6 to 3 times too large."}, "notes": ["The gradients are for atoms at rest. Vzz is the tensor's principal value of largest size. A coupling is the size of eQVzz/h, for the isotope's tabulated quadrupole moment Q (Stone, IAEA, INDC(NDS)-0833, 2021). A site's number counts its element's sites in the structure's order.", "The gradients are those of the magnetic state, whose order, uneven filling of the orbitals or slight distortion can give a site a gradient or an asymmetry that the structure's symmetry forbids. Where it makes a site's atoms differ, the largest is given. An NQR line leaves out the hyperfine field of that order, which would split it.", "The remaining notes are on the crystal's structure and ground state.", "r²SCAN can give a metal moments that are too large, or that the real one lacks, and can choose the wrong order."], "caution": "Some of these results are doubtful; see the notes after them.", "structure": {"cell": {"a": 7.901, "c": 5.917}, "sites": [["Rb", "2a", 0, 0, 0], ["Rb", "4h", 0.1863, 0.6863, 0.5], ["Al", "2d", 0, 0.5, 0], ["F", "2b", 0, 0, 0.5], ["F", "4g", 0.1606, 0.6606, 0], ["F", "8k", 0.3883, 0.8883, 0.2204]], "relaxed_in": "r²SCAN", "starting_structure": "a calculated one from the Alexandria database"}, "values": {"sites": {"Rb1": {"Vzz_1e21_V_per_m2": 1.04, "asymmetry": 0.0, "isotope": "87Rb", "quadrupole_coupling_size_MHz": 3.37, "highest_NQR_line_MHz": 1.69}, "Rb2": {"Vzz_1e21_V_per_m2": 3.07, "asymmetry": 0.01, "isotope": "87Rb", "quadrupole_coupling_size_MHz": 9.91, "highest_NQR_line_MHz": 4.95}, "Al": {"Vzz_1e21_V_per_m2": -0.47, "asymmetry": 0.97, "isotope": "27Al", "quadrupole_coupling_size_MHz": 1.65, "highest_NQR_line_MHz": 0.439}, "F1": {"Vzz_1e21_V_per_m2": -5.99, "asymmetry": 0.0}, "F2": {"Vzz_1e21_V_per_m2": -5.24, "asymmetry": 0.22}, "F3": {"Vzz_1e21_V_per_m2": -3.52, "asymmetry": 0.35}}}, "ground_state": {"method": "r²SCAN", "program": "dft", "energy_above_hull_meV_per_atom": 56, "magnetic_order": "ferromagnetic", "kind_of_order_is_decided_in_this_method": false}, "notes_on_the_results": {"notes": ["By Löwdin's projections, Al's p orbital along the axis of Vzz holds 0.39 electrons, and the two across it 0.39 each on average. These counts move charge from anions to cations, so they compare only between sites with like neighbours, and to about 0.03 electron. In our tests an imbalance of under 0.2 electron followed the gradient poorly.", "At Rb1, Rb2, F1, F2 and F3, a coarser mesh of k-points may change the gradient by up to a quarter, or by 0.04 × 10²¹ V/m² where it is small.", "Where the asymmetry is near 1, Vzz's sign and axis say little.", "The remaining notes are on the crystal's structure and ground state.", "The magnetic order is undecided, since the lowest states are too close to rank with confidence.", "The ground state's Fermi level lies less than 0.1 eV below a gap of about 7.8 eV, with 2 holes between them for every 22 atoms. The crystal's carriers and moments are those of holes in its anions' p bands. A functional without exact exchange spreads such holes too far, and so can a hybrid on the same symmetric structure. A real crystal would probably trap them, on single anions or in bonds between two, and not be a magnetic metal."]}, "run_times": {"this_property": ["r²SCAN single point with electric field gradients, 2 runs (22 atoms, spin-polarised): 58 s (504 k-points) and 88 s (250 k-points) on 16 vCPUs.", "r²SCAN single point (22 atoms, 250 k-points, spin-polarised): 86 s on 16 vCPUs (Intel Xeon).", "Together these used 62 vCPU-minutes."]}}